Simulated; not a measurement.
{"formula": "TiCo2", "space_group": "Fd-3m", "property": "magnetic ordering temperature, exchange couplings and magnons", "method": {"name": "r²SCAN linear response, with a classical Monte Carlo", "program": "The DFT code and UppASD 6.0.2"}, "notes": ["The spins are turned slightly, with all the electrons free to relax, and the energy is mapped on E = −Σ J e·e over pairs of unit vectors, so a positive J favours parallel spins.", "The Curie–Weiss temperature is much rougher than an ordering temperature, and can have the wrong sign where couplings compete.", "A coupling's neighbours are the number of such pairs that an atom of its first site has, on average.", "The remaining notes are on the crystal's structure and ground state.", "r²SCAN puts the magnetic metals Cr, Fe and Co too low in energy beside many of their compounds, so one that has been made can seem unstable, most of all where that element is among its competing phases.", "r²SCAN can give a metal moments that are too large, or that the real one lacks, and can choose the wrong order."], "caution": "Some of these results are doubtful; see the notes after them.", "values": {"curie_temperature_K": 874, "mean_field_temperature_K": 1230, "curie_weiss_temperature_K": 1230, "model_keeps_the_order": true, "magnon_bandwidth_meV": 879, "spin_wave_stiffness_meV_Å2": 668, "exchange_stiffness_pJ_per_m": 15, "mean_spins_with_what_they_induce_μB": {"Co": 1.03}, "chief_couplings": [{"pair": "Co–Co", "distance_Å": 2.36, "neighbours": 6, "J_meV": 46.0}, {"pair": "Co–Co", "distance_Å": 4.1, "neighbours": 12, "J_meV": 5.4}, {"pair": "Co–Co", "distance_Å": 4.73, "neighbours": 6, "J_meV": -4.9}, {"pair": "Co–Co", "distance_Å": 4.73, "neighbours": 6, "J_meV": 3.8}, {"pair": "Co–Co", "distance_Å": 5.29, "neighbours": 12, "J_meV": -1.5}, {"pair": "Co–Co", "distance_Å": 6.26, "neighbours": 24, "J_meV": 0.4}, {"pair": "Co–Co", "distance_Å": 7.09, "neighbours": 6, "J_meV": 1.5}, {"pair": "Co–Co", "distance_Å": 7.09, "neighbours": 12, "J_meV": 0.0}]}, "structure": {"origin_choice": 2, "cell": {"a": 6.687}, "sites": [["Ti", "8a", 0.125, 0.125, 0.125], ["Co", "16d", 0.5, 0.5, 0.5]], "relaxed_in": "r²SCAN", "starting_structure": "a measured one from the Crystallography Open Database"}, "ground_state": {"method": "r²SCAN", "program": "dft", "energy_above_hull_meV_per_atom": 48, "magnetic_order": "ferrimagnetic"}, "notes_on_the_results": {"notes": ["In this calculation it is a metal. The moment on Ti (0.74 μB) counts as induced, and not as a spin. Induced moments are by Hirshfeld's partitioning.", "All of one atom's couplings add up to: Co +319 meV. The model fades them out between 12 and 24 Å, and each sum is of the faded ones, though the chief couplings are given whole.", "In the model this order is stable against every small turn, so no spiral, canting or other order lies lower.", "Moments this small change their size as they turn, which the model leaves out, so the temperatures may be wrong by a factor of two or more.", "The magnons are from linear spin-wave theory without anisotropy. The higher magnons would be broadened by the electrons' spin flips. The model holds these small moments at a fixed size, so its magnons may be far off.", "The response is on a k-mesh of 1,331 points, with a smearing of 0.1 eV.", "A metal's distant couplings converge slowly. In our test on 142 metals of up to 16 atoms, by the force theorem, a k-mesh 1.5 times as fine, with the couplings faded out by 36 Å, changed the mean-field temperature by a median 1%. It changed those stiffnesses and magnon speeds that we would give as values by a median 3%, and one in ten by over 14%, and it reversed the order's stability against small turns in 9 of the metals."]}, "run_times": {"this_property": ["r²SCAN single point (6 atoms, 6×6×6 k-mesh, spin-polarised, light settings): 6 s on 4 vCPUs (AMD EPYC).", "r²SCAN single point with exchange couplings (6 atoms, 11×11×11 k-mesh, spin-polarised): 26 min on 4 vCPUs (Intel Xeon).", "UppASD, classical Heisenberg Monte Carlo temperature scan with the model's ground state and spin waves (4 spins and 6,320 couplings per cell, supercells of some thousands of spins): 10 min on 4 vCPUs (AMD EPYC).", "Together these used 2.4 vCPU-hours."]}}